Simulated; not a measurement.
{"subject": "Diffusion of one W adatom on W(211)", "series": ["Adatoms on W(211), in which the adatom changes", "W adatoms on metals' bcc (211) faces, in which the substrate's metal changes", "Metals' own adatoms on metals' bcc (211) faces, in which the metal changes"], "substrate": "The cell has W₈₄ and one adatom, in 10.93 × 13.38 Å at 90°, and is 23.1 Å high. It was cut from the bcc crystal (a = 3.154 Å in PBEsol), with close-packed rows along x, and its lowest 36 atoms are held. The clean slab was relaxed in each semilocal method, also from one random shake, which found nothing lower by over 0.02 eV. No other reconstruction was tried, whatever the real face does.", "method": {"PBEsol": "Plane-wave PAW in the DFT code, with a cutoff of 420 eV (the middle of a smooth one), 3 × 3 k-points centred on Γ, Gaussian smearing of 0.15 eV extrapolated to zero, and a dipole correction. Spin is collinear, with a free moment. Each site and saddle is converged to 0.03 eV/Å on DFT's own forces, and each saddle's DFT curvature along its path is negative or nearly zero, unless a doubt says otherwise. Forces had an SCF tolerance of 1e-6 eV an atom, which is looser than the default. Each energy had the default, and the program's search for lower electronic states. In a magnetic slab that search keeps the order of the slab's moments.", "r²SCAN+rVV10": "Converged in the same way at its own lattice constant (+0.2%), with a cutoff of 450 eV. Its points began at PBEsol's, and it had no search of its own for other sites or paths.", "RPBE": "Converged in the same way at its own lattice constant (+1.4%), with a cutoff of 420 eV. Its points began at PBEsol's, and it had no search of its own for other sites or paths.", "search": "The learned potential PET-MAD-S v1.6.0, corrected to this case's 26 PBEsol points, proposed the structures. From 9 unlike places it found 1 site and traced 2 paths between sites, and 4 exchanges with one surface atom, of which DFT followed the lowest if it came within about 0.6 eV of the hops. Every energy here is DFT's, but which sites a saddle joins, and the stability of each point in other directions, rest on that corrected potential.", "left_out": "The energies have no zero-point or thermal part, and no spin–orbit coupling. The cell is neutral, and the surface has no defects but those named."}, "known_errors": ["Against 87 measured barriers on flat faces, mostly of metals, r²SCAN+rVV10's median error is 26% (0.08 eV), more often too high than too low, which misses our mark of 20%. Between cases that share an adatom or a substrate and differ by over 0.1 eV, it has the right order in 169 of 186 pairs, with a mean error of 47% of the mean difference. The measurements have errors too, and those of different laboratories sometimes differ severalfold. On the 67 that all three have, the median errors are 25% in r²SCAN+rVV10, 26% in PBEsol and 19% in RPBE.", "Against 26 measured adsorption energies of metal atoms, nearly all on metals, r²SCAN+rVV10's median error is 26% (0.53 eV; always guessing the measured median gives 15%), and it binds too strongly in 21. That misses our mark of 10%.", "A harder search from other starts, begun on another potential, was made for 24 random cases of this sort. It changed none of 31 barriers by over 0.03 eV, and 2 more had a value in only one of the searches. Rearranged structures are only met by chance, and it met one over 0.1 eV below the usual search's lowest in 1 of those cases. In one its lowest site was 1.6 eV (20%) higher.", "In 15 random cases on flat metals, two more layers with a finer k-mesh and more vacuum changed barriers by a mean of 0.01 eV (2% of their mean size) and at most 0.03 eV, and adsorption energies by a mean of 0.04 eV (1% or less of their mean size) and at most 0.14 eV. In 1 case the larger cell gave no barrier. In one more the two cells' lowest sites were unlike structures, 2.8 eV apart.", "In 11 random cases on flat metals, a wider cell changed barriers by a mean of 0.01 eV (3% of their mean size) and at most 0.07 eV, and adsorption energies by a mean of 0.04 eV (1% of their mean size) and at most 0.11 eV. In one more the two cells' lowest sites were unlike structures, 1.1 eV apart."], "meanings": "An adsorption energy is from the clean slab and the free atom, and is negative where the atom binds. A barrier for hopping is the highest saddle on the lowest route that was found from the adatom's lowest site to a copy of it, less that site's energy. A structure counts as rearranged, and not as a site, if an atom of the slab has left its place, or if the adatom lies over 2 Å below where it would touch the slab from above (by covalent radii). In an exchange the adatom takes a surface atom's place, and that atom becomes the adatom. Its barrier also counts from the lowest site.", "doubts": ["Some of these results are doubtful; see the notes after them."], "energies_eV": {"barrier for hopping, in the easiest direction": {"PBEsol": 0.831, "r²SCAN+rVV10": 0.846, "RPBE": 0.807}, "barrier for hopping, in any other direction": {"PBEsol": 3.234, "r²SCAN+rVV10": 3.075, "RPBE": 2.86}, "barrier for exchange with a surface atom": {"PBEsol": 1.838, "r²SCAN+rVV10": 1.927, "RPBE": 1.772}, "adsorption energy": {"PBEsol": -8.157, "r²SCAN+rVV10": -7.295, "RPBE": -6.77}}, "agreement_between_methods": ["The barrier for hopping spans 0.039 eV among these 3 methods, or 5% of their mean size.", "The adsorption energy spans 1.387 eV among these 3 methods, or 19% of their mean size.", "Of the easiest hop and exchange, the easiest hop is lower in PBEsol, r²SCAN+rVV10 and RPBE.", "They agree on the sign of each energy that more than one of them gives."], "rates_per_second": {"about": "At 25, 100, 250 and 400 °C, for crossing one copy of that saddle from the site that its barrier counts from, by transition-state theory with no tunnelling or recrossing. Every method takes PBEsol's prefactors, which treat the adatom alone, on a held slab, as a quantum harmonic oscillator. The prefactors haven't been checked against measurements, and an error of 0.1 eV in a barrier changes a rate 49-fold at 25 °C and 5.6-fold at 400 °C.", "hopping, in the easiest direction": {"prefactor": "2.1e12, 2.1e12, 2.1e12, 2.1e12 (from vibrations of 2.1, 2.8 and 5.2 THz at the site, and 2.7 and 5.3 THz across the saddle)", "PBEsol": "1.9e-2, 1.2e1, 2.0e4, 1.2e6", "r²SCAN+rVV10": "1.0e-2, 7.7e0, 1.5e4, 9.6e5", "RPBE": "4.7e-2, 2.6e1, 3.5e4, 1.9e6", "fastest_over_slowest": "4.6, 3.4, 2.4, 2"}, "hopping, in any other direction": {"prefactor": "2.1e12, 2.1e12, 2.1e12, 2.1e12 (from vibrations of 2.1, 2.8 and 5.2 THz at the site, and 3.1 and 4.7 THz across the saddle)", "PBEsol": "4.5e-43, 4.4e-32, 1.5e-19, 1.3e-12", "r²SCAN+rVV10": "2.2e-40, 6.2e-30, 5.0e-18, 2.0e-11", "RPBE": "9.5e-37, 4.9e-27, 5.8e-16, 8.1e-10", "fastest_over_slowest": "2.1e6, 1.1e5, 4.0e3, 6.3e2"}, "exchange with a surface atom": {"prefactor": "2.1e12, 2.1e12, 2.1e12, 2.1e12 (assumed to be that for hopping in the easiest direction, so these rates may be tenfold off or more)", "PBEsol": "1.8e-19, 3.1e-13, 4.1e-6, 3.6e-2", "r²SCAN+rVV10": "5.5e-21, 1.9e-14, 5.6e-7, 7.7e-3", "RPBE": "2.3e-18, 2.4e-12, 1.8e-5, 1.1e-1", "fastest_over_slowest": "4.2e2, 1.2e2, 31, 14"}}, "routes_in_PBEsol": {"barrier for hopping, in the easiest direction": "The route runs along the close-packed rows. On the corrected potential the route has 1 move, of 2.7 Å, and advances by (-2.7, 0.0) Å.", "barrier for hopping, in any other direction": "The route runs across the close-packed rows. On the corrected potential the route has 1 move, of 4.5 Å, and advances by (0.0, 4.5) Å.", "barrier for exchange with a surface atom": "On the corrected potential the W atom that is pushed out ends 5.2 Å from where the adatom was, across the close-packed rows."}, "sites_and_saddles_in_PBEsol": {"lowest site": {"nearest_neighbours_A": "1 W at 2.42, 2 W at 2.65", "height_over_the_clean_slab's_outermost_atom_A": 1.09, "most_displaced_atom_of_the_slab": "W, by 0.13 Å", "adatom's_Bader_charge_e": -0.19, "adatom's_Hirshfeld_moment_muB": 0.0, "change_in_the_work_function_eV": -0.06, "atoms_around_the_adatom_A": "W 0.00 0.00 0.00; W 0.74 0.00 -2.30; W -1.05 -2.20 -1.04; W -1.05 2.20 -1.04; W 1.66 -2.19 -1.05; W 1.66 2.19 -1.05; W -2.04 0.00 -2.14; W 3.45 0.00 -2.19; W -0.24 -2.24 -3.49; W -0.24 2.24 -3.49"}, "saddle of the hop in the easiest direction": {"energy_over_the_lowest_site_eV": 0.831, "nearest_neighbours_A": "1 W at 2.39, 2 W at 2.58", "height_over_the_clean_slab's_outermost_atom_A": 1.08, "most_displaced_atom_of_the_slab": "W, by 0.19 Å", "adatom's_Bader_charge_e": -0.18, "adatom's_Hirshfeld_moment_muB": 0.0, "change_in_the_work_function_eV": -0.01, "adatom's_rough_share_of_the_motion_along_the_path": 0.94, "atoms_around_the_adatom_A": "W 0.00 0.00 0.00; W -0.36 0.00 -2.36; W 0.65 -2.28 -1.02; W 0.65 2.28 -1.02; W 2.38 0.00 -2.11; W -2.06 -2.21 -1.05; W -2.06 2.21 -1.05; W -3.08 0.00 -2.14; W 3.34 -2.23 -1.05; W 3.34 2.24 -1.05"}, "saddle of the hop in another direction": {"energy_over_the_lowest_site_eV": 3.234, "nearest_neighbours_A": "1 W at 2.36, 1 W at 2.39", "height_over_the_clean_slab's_outermost_atom_A": 1.91, "most_displaced_atom_of_the_slab": "W, by 0.09 Å", "adatom's_Bader_charge_e": -0.13, "adatom's_Hirshfeld_moment_muB": 0.51, "cell's_moment_muB": 0.73, "change_in_the_work_function_eV": -0.16, "adatom's_rough_share_of_the_motion_along_the_path": 0.94, "atoms_around_the_adatom_A": "W 0.00 0.00 0.00; W 1.41 0.00 -1.90; W -1.49 0.00 -1.86; W 0.31 2.24 -2.98; W 0.31 -2.24 -2.98; W -0.57 0.00 -4.31"}, "saddle of the exchange": {"energy_over_the_lowest_site_eV": 1.838, "nearest_neighbours_A": "1 W at 2.43, 1 W at 2.53, 1 W at 2.54, 1 W at 2.86", "height_over_the_clean_slab's_outermost_atom_A": 0.79, "most_displaced_atom_of_the_slab": "W, by 1.06 Å, with its neighbours 1 W at 2.43, 1 W at 2.46, 1 W at 2.76, 1 W at 2.82, 1 W at 2.91 Å", "adatom's_Bader_charge_e": -0.13, "adatom's_Hirshfeld_moment_muB": 0.0, "change_in_the_work_function_eV": -0.06, "adatom's_rough_share_of_the_motion_along_the_path": 0.25, "atoms_around_the_adatom_A": "W 0.00 0.00 0.00; W -0.37 -2.39 -0.22; W -1.45 0.76 -1.94; W 1.41 0.76 -1.97; W 2.33 -1.47 -0.79; W -0.39 2.90 -0.76; W -2.99 -1.52 -0.80; W 0.37 -1.52 -3.08; W 2.33 2.94 -0.78"}}, "clean_surface": {"work_function_eV": {"PBEsol": 4.35, "r²SCAN+rVV10": 4.4, "RPBE": 4.12}, "top_layer's_d_band_centre_from_the_Fermi_level_eV": {"PBEsol": {"W": -0.02}}, "largest_Hirshfeld_moment_of_an_atom_muB": {"PBEsol": 0.0, "r²SCAN+rVV10": 0.44, "RPBE": 0.0}}, "free_atom": {"moment_muB": {"PBEsol": 6.0, "r²SCAN+rVV10": 6.0, "RPBE": 6.0}, "note": "Each is that method's lowest state, while the real atom has 4 unpaired electrons (by ASE's table)."}, "notes_on_the_results": {"doubts": ["For the lowest site, saddle of the hop in the easiest direction, saddle of the hop in another direction, saddle of the exchange and clean slab, the program warned in r²SCAN+rVV10 that it couldn't confirm the electronic state as the lowest.", "The clean slab is magnetic in r²SCAN+rVV10 (up to 0.44 μB on an atom), but not in PBEsol and RPBE. That magnetism may be an error of the functional, which its values then carry."]}, "run_times": ["r²SCAN+rVV10 relaxation of a bulk metal in the DFT code (1 atoms): 9 s on 8 vCPUs (AMD EPYC).", "r²SCAN+rVV10 relaxation of a clean slab (84 atoms): 4,214 s on 16 vCPUs (AMD EPYC).", "PBEsol relaxation of a bulk metal in the DFT code (1 atoms): 8 s on 8 vCPUs (AMD EPYC).", "PBEsol relaxation of a clean slab, 2 runs (84 atoms): 179 to 301 s each on 16 vCPUs (AMD EPYC).", "search for sites and paths on the learned potential PET-MAD-S v1.6.0 (85 atoms): 365 s on 8 vCPUs (AMD EPYC).", "PBEsol single points that steer the search in the DFT code, 5 runs (85 atoms): 242 to 574 s each on 16 vCPUs (AMD EPYC, Intel Xeon, Intel Xeon 6975P-C, Intel Xeon Platinum 8488C).", "search for sites and paths on the learned potential PET-MAD-S v1.6.0, corrected to the DFT points so far, 3 runs (85 atoms): 223 to 298 s each on 8 vCPUs (AMD EPYC, Intel Xeon).", "PBEsol points that settle a minimum, and its search for lower states, in the DFT code, 2 runs (85 atoms): 467 to 1,060 s each on 16 vCPUs (AMD EPYC, Intel Xeon).", "PBEsol points that settle a saddle, and its search for lower states, in the DFT code, 3 runs (85 atoms): 615 to 1,840 s each on 16 vCPUs (AMD EPYC, Intel Xeon, Intel Xeon 6975P-C).", "PBEsol single point of a clean slab, with the search for lower states, in the DFT code (84 atoms): 324 s on 16 vCPUs (AMD EPYC).", "PBEsol states of a free atom in the DFT code (1 atoms): 13 s on 8 vCPUs (AMD EPYC).", "PBEsol single points for the adatom's vibrations in the DFT code, 3 runs (85 atoms): 217 to 725 s each on 16 vCPUs (AMD EPYC, Intel Xeon).", "r²SCAN+rVV10 single point of a clean slab, with the search for lower states, in the DFT code (84 atoms): 3,521 s on 16 vCPUs (AMD EPYC).", "r²SCAN+rVV10 states of a free atom in the DFT code (1 atoms): 31 s on 8 vCPUs (AMD EPYC).", "r²SCAN+rVV10 points that settle a minimum, and its search for lower states, in the DFT code (85 atoms): 4,904 s on 16 vCPUs (Intel Xeon).", "r²SCAN+rVV10 points that settle a saddle, and its search for lower states, in the DFT code, 3 runs (85 atoms): 5,544 to 9,137 s each on 16 vCPUs (AMD EPYC, AMD EPYC 9755, Intel Xeon).", "RPBE relaxation of a bulk metal in the DFT code (1 atoms): 7 s on 8 vCPUs (AMD EPYC).", "RPBE relaxation of a clean slab, 2 runs (84 atoms): 270 to 388 s each on 16 vCPUs (AMD EPYC).", "RPBE single point of a clean slab, with the search for lower states, in the DFT code (84 atoms): 469 s on 16 vCPUs (AMD EPYC).", "RPBE states of a free atom in the DFT code (1 atoms): 13 s on 8 vCPUs (AMD EPYC).", "RPBE points that settle a minimum, and its search for lower states, in the DFT code (85 atoms): 549 s on 16 vCPUs (AMD EPYC).", "RPBE points that settle a saddle, and its search for lower states, in the DFT code, 3 runs (85 atoms): 1,203 to 5,739 s each on 16 vCPUs (AMD EPYC 9755, Intel Xeon 6975P-C)."]}